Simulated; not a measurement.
{"formula": "MoPd5Au2", "space_group": "I4/mmm", "property": "magnetocrystalline anisotropy and orbital moments", "method": {"name": "r²SCAN with spin–orbit coupling, in the projected form, by second variation, summed by tetrahedra", "program": "dft", "known_error": "On 20 ferromagnetic metals in our tests, given their measured structures and orders, it had the measured easy direction for 16 and the anisotropy constant within a factor of two for 10, but another order can reverse its sign. r²SCAN has no unique form for spins that can tilt. On 60 random magnets with small cells, in the DFT code but with smearing, older PAW data and coarser k-meshes, the spin–orbit part in its multicollinear form, which we trust less, differed from the projected form's by a median of 21%, and had the other sign for 6. In the projected form, second variation came within 10% of self-consistent runs for 56 of the 58 of those that had both."}, "notes": ["In the calculated order, spins are opposed in all of the Mo–Mo pairs at 3.97 Å and in none at 5.62 Å. The real crystal's pattern can be another.", "With so heavy an element, second variation can be a third off a self-consistent result.", "The anisotropy is for 0 K, and includes the dipolar energy. We haven't tested the orbital moments against measurements.", "An element's sites are numbered as they come in the structure.", "The remaining notes are on the crystal's structure and ground state.", "r²SCAN can give a metal moments that are too large, or that the real one lacks, and can choose the wrong order."], "structure": {"cell": {"a": 3.971, "c": 15.789}, "sites": [["Mo", "2a", 0, 0, 0], ["Pd", "2b", 0, 0, 0.5], ["Pd", "8g", 0, 0.5, 0.1176], ["Au", "4e", 0, 0, 0.2529]], "relaxed_in": "r²SCAN", "starting_structure": "a calculated one from the Alexandria database"}, "values": {"anisotropy_constant_MJ_per_m3": 0.18, "anisotropy_energy_meV_per_magnetic_atom": 0.14, "easy_axis": "[110]", "hard_axis": "[1 −1 0]", "direction_is_clear_of_the_k_point_error": true, "orbital_moments_μB": {"spins along [110]": {"Mo": -0.001, "Pd1": 0.007}, "spins along c": {"Mo": -0.019, "Pd1": 0.001}}}, "ground_state": {"method": "r²SCAN", "program": "dft", "energy_above_hull_meV_per_atom": 23, "magnetic_order": "antiferromagnetic"}, "notes_on_the_results": {"notes": ["Spin–orbit coupling is added to the collinear state by second variation. In r²SCAN the spin moments within atomic spheres are Mo ±0.89 μB.", "The easiest direction is [110]. Spins along c cost 0.140 meV per magnetic atom more, and along [1 −1 0], the hardest, 0.148. The barrier between the first two is K = 0.180 MJ/m³, to within about 0.015 from the k-points and how they are summed. The order has less symmetry than the crystal, and this is for the domain whose spins are reversed by the shortest step along [1 −1 1] and kept by that along [111].", "In meV per magnetic atom, the energy along c less that along [110] is made of +0.148 from spin–orbit coupling in second variation with smearing, −0.008 from removing the smearing and −0.001 from the dipolar fields between the atoms (without a sample's shape). Half the change in each element's spin–orbit energy is Mo +0.153, Pd +0.040, Au −0.043. That splits what two elements cause together equally between them, and would add up to the first part if second order were exact.", "Orbital moments are means over a site's atoms, projected on orthogonalised (Löwdin) atomic orbitals, in second variation, and positive where parallel to the atom's spin.", "The dipolar part is summed over the spin density of the run without spin–orbit coupling. It leaves out each atom's field on itself, taking an atom to be all the points that lie nearest to it.", "In its projected form, r²SCAN sees the spin density only along the direction that is being tested, so a tilt of the spins away from that direction has no exchange field.", "The finest k-mesh has 5,184 points. The directions' energies are summed on it by tetrahedra, which have no smearing but converge more slowly with the k-mesh. The density, the spin and orbital moments and the elements' shares have a Gaussian smearing of 0.1 eV. The PAW data and the cutoff, of 495 eV, are the defaults of the DFT code."]}, "run_times": {"this_property": ["r²SCAN single point (16 atoms, 192 k-points, spin-polarised): 31 s on 8 vCPUs (Intel Xeon).", "NumPy and SciPy, dipolar sum over the spin density: 6 s on 8 vCPUs (Intel Xeon).", "r²SCAN single point with force-theorem magnetic anisotropy, continued from the converged state, 2 runs (16 atoms, 192 k-points, spin-polarised): 5.7 min (1,536-point k-mesh for the non-self-consistent bands) and 14 min (5,184-point k-mesh for the non-self-consistent bands) on 8 vCPUs (Intel Xeon).", "Together these used 2.7 vCPU-hours."]}}